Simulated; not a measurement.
{"subject": "Diffusion of one Mo adatom at an A step (with a square microfacet) of Ag(111)", "series": ["Adatoms at an A step (with a square microfacet) of Ag(111), in which the adatom changes", "Mo adatoms at an A step (with a square microfacet) of metals' close-packed faces, in which the substrate's metal changes"], "substrate": "The cell has Ag₈₀ and one adatom, in 11.53 × 11.89 Å at 90°, and is 24.9 Å high. It was cut from the fcc crystal (a = 4.077 Å in r²SCAN+rVV10), with close-packed rows along x, and its lowest 40 atoms are held. The slab is the vicinal (3 2 2) face, whose straight steps have no kinks and lie only four or five rows apart. The clean slab was relaxed in each semilocal method, also from one random shake, which found nothing lower by over 0.02 eV. No other reconstruction was tried, whatever the real face does.", "method": {"r²SCAN+rVV10": "Plane-wave PAW in the DFT code, with a cutoff of 450 eV (the middle of a smooth one), 3 × 3 k-points centred on Γ, Gaussian smearing of 0.15 eV extrapolated to zero, and a dipole correction. Spin is collinear, with a free moment. Each site and saddle is converged to 0.03 eV/Å on DFT's own forces, and each saddle's DFT curvature along its path is negative or nearly zero, unless a doubt says otherwise. Forces had an SCF tolerance of 1e-6 eV an atom, which is looser than the default. Each energy had the default, and the program's search for lower electronic states.", "PBEsol": "Converged in the same way at its own lattice constant (-0.6%), with a cutoff of 420 eV. Its points began at r²SCAN+rVV10's, and it had no search of its own for other sites or paths.", "RPBE": "Converged in the same way at its own lattice constant (+3.3%), with a cutoff of 420 eV. Its points began at r²SCAN+rVV10's, and it had no search of its own for other sites or paths.", "search": "The learned potential PET-MAD-S v1.6.0 and then PET-OMat-S v1.0.0, corrected to this case's 44 r²SCAN+rVV10 points, proposed the structures. From 20 unlike places it found 7 sites and traced 5 paths between sites, and 3 exchanges with one surface atom, of which DFT followed the lowest if it came within about 0.6 eV of the hops. Every energy here is DFT's, but which sites a saddle joins, and the stability of each point in other directions, rest on that corrected potential.", "left_out": "The energies have no zero-point or thermal part, and no spin–orbit coupling. The cell is neutral, and the surface has no defects but those named."}, "known_errors": ["Against 5 measured barriers along steps, r²SCAN+rVV10's median error is 35% (0.27 eV), and against 10 measured Ehrlich–Schwoebel barriers it is 0.15 eV (120% of their mean size), with 0.68 eV the worst. PBEsol's are 39% and 136%, and RPBE's 30% and 98%. Always guessing the median measured value would err by 18% and 0.05 eV (44%), so both miss our marks. It was noticed afterwards that one measured descent probably counts from a trap at the step's brink. Counted so, r²SCAN+rVV10's median error falls to 0.10 eV (85%), which still misses. Real steps have kinks, at which descent can be easier. On flat faces, mostly of metals, r²SCAN+rVV10's barriers have a median error of 26% against 87 measurements, which misses our mark of 20%.", "Against 26 measured adsorption energies of metal atoms, nearly all on metals, r²SCAN+rVV10's median error is 26% (0.53 eV; always guessing the measured median gives 15%), and it binds too strongly in 21. That misses our mark of 10%.", "A harder search from other starts, begun on another potential, was made for 7 random cases of this sort (1 slower one had not ended, and may do worse). It changed none of 27 barriers by over 0.03 eV, and 1 more had a value in only one of the searches. Rearranged structures are only met by chance, and it met one over 0.1 eV below the usual search's lowest in none of those cases.", "In 4 random cases at steps, one more layer with a finer k-mesh and more vacuum changed barriers by a mean of 0.02 eV (4% of their mean size) and at most 0.05 eV, and adsorption energies by a mean of 0.01 eV (1% or less of their mean size) and at most 0.01 eV. It changed one case's Ehrlich–Schwoebel barriers by more, from +0.09 to -0.06 eV by a hop, and from -0.07 to -0.16 by exchange. Wider terraces weren't tried. "], "meanings": "An adsorption energy is from the clean slab and the free atom, and is negative where the atom binds. The terrace's hop runs along the step, between the first and second rows behind the edge's own. A barrier for descending counts from the lowest site at the brink, or from the terrace's if the brink has none. An Ehrlich–Schwoebel barrier is the descent's saddle less that of the terrace's hop. In an exchange the adatom takes the place of an atom of the edge, and pushes it out to the step's foot. Exchange on the terrace and along the foot isn't covered, though on some (100) faces it is the terrace's easier move.", "doubts": ["Some of these results are doubtful; see the notes after them."], "energies_eV": {"barrier for hopping on the terrace": {"r²SCAN+rVV10": 0.048, "PBEsol": 0.05, "RPBE": 0.037}, "barrier for hopping along the step's foot": {"r²SCAN+rVV10": 0.262, "PBEsol": 0.368, "RPBE": 0.271}, "barrier for descending by a hop": {"r²SCAN+rVV10": 0.463, "PBEsol": 0.589, "RPBE": 0.408}, "Ehrlich–Schwoebel barrier, by a hop": {"r²SCAN+rVV10": 0.455, "PBEsol": 0.566, "RPBE": 0.381}, "barrier for descending by exchange": {"r²SCAN+rVV10": 0.27, "PBEsol": 0.21, "RPBE": 0.157}, "Ehrlich–Schwoebel barrier, by exchange": {"r²SCAN+rVV10": 0.263, "PBEsol": 0.187, "RPBE": 0.13}, "energy at the step's foot, from the terrace": {"r²SCAN+rVV10": -0.677, "PBEsol": -0.828, "RPBE": -0.567}, "adsorption energy at the step's foot": {"r²SCAN+rVV10": -2.626, "PBEsol": -3.075, "RPBE": -2.028}, "adsorption energy in the rearranged structure": {"r²SCAN+rVV10": -2.876}}, "agreement_between_methods": ["The barrier for hopping along the step's foot spans 0.106 eV among these 3 methods, or 35% of their mean size.", "The adsorption energy at the step's foot spans 1.047 eV among these 3 methods, or 41% of their mean size.", "Of descent by a hop and descent by exchange, descent by exchange is lower in r²SCAN+rVV10, PBEsol and RPBE.", "They agree on the sign of each energy that more than one of them gives."], "rates_per_second": {"about": "At 25, 100, 250 and 400 °C, for crossing one copy of that saddle from the site that its barrier counts from, by transition-state theory with no tunnelling or recrossing. Every method takes r²SCAN+rVV10's prefactors, which treat the adatom alone, on a held slab, as a quantum harmonic oscillator. The prefactors haven't been checked against measurements, and an error of 0.1 eV in a barrier changes a rate 49-fold at 25 °C and 5.6-fold at 400 °C.", "hopping on the terrace": {"prefactor": "1.1e12, 1.1e12, 1.1e12, 1.1e12 (from vibrations of 1.3, 1.8 and 3.6 THz at the site, and 2.1 and 3.6 THz across the saddle)", "note": "The barrier is under 3 kT from 25 °C in r²SCAN+rVV10, PBEsol and RPBE. The motion is then no longer by separate hops, and the rate is only a scale.", "r²SCAN+rVV10": "1.7e11, 2.5e11, 3.8e11, 4.9e11", "PBEsol": "1.6e11, 2.4e11, 3.7e11, 4.7e11", "RPBE": "2.6e11, 3.5e11, 4.9e11, 5.9e11", "fastest_over_slowest": "1.7, 1.5, 1.3, 1.3"}, "hopping along the step's foot": {"prefactor": "2.5e12, 2.5e12, 2.5e12, 2.5e12 (from vibrations of 2.2, 3.0 and 3.5 THz at the site, and 2.5 and 3.7 THz across the saddle)", "r²SCAN+rVV10": "9.3e7, 7.2e8, 7.5e9, 2.7e10", "PBEsol": "1.5e6, 2.7e7, 7.1e8, 4.4e9", "RPBE": "6.6e7, 5.5e8, 6.1e9, 2.3e10", "fastest_over_slowest": "62, 27, 10, 6.2"}, "descending by a hop": {"prefactor": "1.4e12, 1.4e12, 1.4e12, 1.4e12 (from vibrations of 1.5, 1.7 and 3.6 THz at the site, and 2.0 and 3.3 THz across the saddle)", "r²SCAN+rVV10": "2.1e4, 7.9e5, 4.9e7, 4.8e8", "PBEsol": "1.6e2, 1.6e4, 3.0e6, 5.5e7", "RPBE": "1.8e5, 4.4e6, 1.7e8, 1.2e9", "fastest_over_slowest": "1.1e3, 2.8e2, 55, 23"}, "descending by exchange": {"prefactor": "1.1e12, 1.1e12, 1.1e12, 1.1e12 (assumed to be that for hopping on the terrace, so these rates may be tenfold off or more)", "note": "The barrier is under 3 kT from 400 °C in RPBE. The motion is then no longer by separate hops, and the rate is only a scale.", "r²SCAN+rVV10": "3.0e7, 2.5e8, 2.8e9, 1.1e10", "PBEsol": "3.1e8, 1.6e9, 1.1e10, 3.0e10", "RPBE": "2.5e9, 8.5e9, 3.4e10, 7.4e10", "fastest_over_slowest": "81, 34, 12, 7"}}, "sites_and_saddles_in_r²SCAN+rVV10": {"terrace site": {"nearest_neighbours_A": "2 Ag at 2.80, 1 Ag at 2.89", "distance_beyond_the_edge's_row_A": -4.3, "height_over_the_edge's_row_A": 2.31, "most_displaced_atom_of_the_slab": "Ag, by 0.08 Å", "adatom's_Bader_charge_e": 0.37, "adatom's_Hirshfeld_moment_muB": 4.64, "cell's_moment_muB": 4.88, "change_in_the_work_function_eV": -0.4, "atoms_around_the_adatom_A": "Mo 0.00 0.00 0.00; Ag 1.48 0.16 -2.36; Ag -1.50 0.16 -2.36; Ag -0.01 -2.26 -1.79; Ag -0.01 2.56 -2.70; Ag 2.86 -2.24 -1.78; Ag -2.88 -2.24 -1.78"}, "saddle on the terrace": {"energy_over_the_terrace_site_eV": 0.048, "nearest_neighbours_A": "1 Ag at 2.76, 1 Ag at 2.77, 1 Ag at 3.12", "distance_beyond_the_edge's_row_A": -3.62, "height_over_the_edge's_row_A": 2.3, "most_displaced_atom_of_the_slab": "Ag, by 0.13 Å", "adatom's_Bader_charge_e": 0.37, "adatom's_Hirshfeld_moment_muB": 4.65, "cell's_moment_muB": 4.89, "change_in_the_work_function_eV": -0.4, "adatom's_rough_share_of_the_motion_along_the_path": 0.97, "atoms_around_the_adatom_A": "Mo 0.00 0.00 0.00; Ag 0.63 0.87 -2.54; Ag -0.90 -1.68 -2.01; Ag 1.98 -1.54 -1.85; Ag -2.24 0.80 -2.34; Ag 3.48 0.83 -2.41; Ag 0.58 -4.01 -1.52"}, "site at the brink": {"energy_over_the_terrace_site_eV": 0.04, "nearest_neighbours_A": "2 Ag at 2.81, 1 Ag at 2.86", "distance_beyond_the_edge's_row_A": -1.64, "height_over_the_edge's_row_A": 2.3, "most_displaced_atom_of_the_slab": "Ag, by 0.06 Å", "adatom's_Bader_charge_e": 0.36, "adatom's_Hirshfeld_moment_muB": 4.66, "cell's_moment_muB": 4.87, "change_in_the_work_function_eV": -0.41, "atoms_around_the_adatom_A": "Mo 0.00 0.00 0.00; Ag -1.47 0.36 -2.37; Ag 1.48 0.36 -2.37; Ag 0.00 -2.11 -1.92; Ag 0.00 2.75 -2.78; Ag 2.87 -2.05 -1.89; Ag -2.87 -2.05 -1.89"}, "saddle of the descent by a hop": {"energy_over_the_terrace_site_eV": 0.503, "nearest_neighbours_A": "2 Ag at 2.78", "distance_beyond_the_edge's_row_A": 1.08, "height_over_the_edge's_row_A": 2.08, "most_displaced_atom_of_the_slab": "Ag, by 0.04 Å", "adatom's_Bader_charge_e": 0.3, "adatom's_Hirshfeld_moment_muB": 4.97, "cell's_moment_muB": 5.21, "change_in_the_work_function_eV": -0.38, "adatom's_rough_share_of_the_motion_along_the_path": 0.97, "atoms_around_the_adatom_A": "Mo 0.00 0.00 0.00; Ag -1.48 0.64 -2.27; Ag 1.48 0.64 -2.27; Ag 0.00 3.04 -2.61; Ag 1.44 -1.57 -4.05; Ag -1.44 -1.57 -4.05"}, "saddle of the descent by exchange": {"energy_over_the_terrace_site_eV": 0.311, "nearest_neighbours_A": "1 Ag at 2.72, 1 Ag at 2.77, 1 Ag at 2.86, 1 Ag at 3.09", "distance_beyond_the_edge's_row_A": -0.8, "height_over_the_edge's_row_A": 1.72, "most_displaced_atom_of_the_slab": "Ag, by 1.24 Å, with its neighbours 1 Ag at 2.60, 1 Ag at 2.71, 1 Mo at 2.72, 1 Ag at 2.93, 1 Ag at 3.11 Å", "adatom's_Bader_charge_e": 0.4, "adatom's_Hirshfeld_moment_muB": 4.36, "cell's_moment_muB": 4.64, "change_in_the_work_function_eV": -0.23, "adatom's_rough_share_of_the_motion_along_the_path": 0.31, "atoms_around_the_adatom_A": "Mo 0.00 0.00 0.00; Ag -0.72 -2.23 -1.39; Ag 1.29 1.40 -2.01; Ag -1.62 1.34 -1.93; Ag 2.52 -1.06 -1.45; Ag -3.13 -0.99 -1.42; Ag 1.22 -0.89 -3.88"}, "site at the step's foot": {"energy_over_the_terrace_site_eV": -0.677, "nearest_neighbours_A": "2 Ag at 2.84, 1 Ag at 2.87, 2 Ag at 2.91", "distance_beyond_the_edge's_row_A": 2.56, "height_over_the_edge's_row_A": 0.04, "most_displaced_atom_of_the_slab": "Ag, by 0.08 Å", "adatom's_Bader_charge_e": 0.45, "adatom's_Hirshfeld_moment_muB": 4.23, "cell's_moment_muB": 4.47, "change_in_the_work_function_eV": -0.15, "atoms_around_the_adatom_A": "Mo 0.00 0.00 0.00; Ag -1.49 0.29 -2.40; Ag 1.49 0.29 -2.40; Ag 0.00 -2.16 -1.89; Ag -1.45 2.47 -0.50; Ag 1.45 2.47 -0.50; Ag 0.00 2.74 -2.92; Ag 2.87 -2.14 -1.87; Ag -2.87 -2.14 -1.87"}, "saddle along the step's foot": {"energy_over_the_terrace_site_eV": -0.416, "nearest_neighbours_A": "1 Ag at 2.73, 1 Ag at 2.91, 1 Ag at 2.93, 1 Ag at 2.97", "distance_beyond_the_edge's_row_A": 3.0, "height_over_the_edge's_row_A": 0.03, "most_displaced_atom_of_the_slab": "Ag, by 0.21 Å", "adatom's_Bader_charge_e": 0.43, "adatom's_Hirshfeld_moment_muB": 4.42, "cell's_moment_muB": 4.69, "change_in_the_work_function_eV": -0.2, "adatom's_rough_share_of_the_motion_along_the_path": 0.9, "atoms_around_the_adatom_A": "Mo 0.00 0.00 0.00; Ag 0.07 0.76 -2.62; Ag 0.07 2.85 -0.60; Ag -1.37 -1.72 -1.93; Ag 1.49 -1.71 -1.92; Ag -2.80 0.70 -2.38; Ag 2.94 0.71 -2.38; Ag -2.79 2.88 -0.58; Ag 2.93 2.89 -0.59"}, "rearranged structure": {"energy_over_the_terrace_site_eV": -0.927, "nearest_neighbours_A": "1 Ag at 2.86, 1 Ag at 2.90, 3 Ag at 2.91, 3 Ag at 2.92", "distance_beyond_the_edge's_row_A": 0.11, "height_over_the_edge's_row_A": 0.11, "most_displaced_atom_of_the_slab": "Ag, by 2.94 Å, with its neighbours 1 Ag at 2.73, 1 Ag at 2.78, 1 Ag at 2.81, 1 Ag at 2.83, 1 Mo at 2.86 Å", "adatom's_Bader_charge_e": 0.53, "adatom's_Hirshfeld_moment_muB": 3.75, "cell's_moment_muB": 4.13, "change_in_the_work_function_eV": -0.04, "atoms_around_the_adatom_A": "Mo 0.00 0.00 0.00; Ag 1.54 -2.39 0.31; Ag -1.42 0.32 -2.50; Ag -2.90 0.10 -0.12; Ag -1.42 2.49 -0.52; Ag 1.45 2.47 -0.52; Ag 1.45 0.33 -2.51; Ag -0.01 -2.15 -1.98; Ag 2.92 0.04 -0.07; Ag -2.87 -2.12 -1.91; Ag 0.01 2.80 -2.98; Ag 2.96 -2.12 -2.00"}}, "clean_surface": {"work_function_eV": {"r²SCAN+rVV10": 4.37, "PBEsol": 4.47, "RPBE": 4.13}}, "free_atom": {"moment_muB": {"r²SCAN+rVV10": 6.0, "PBEsol": 6.0, "RPBE": 6.0}}, "notes_on_the_results": {"doubts": ["The search met a structure in which the atom has gone beneath the surface, or displaced or reacted with its atoms, and which is 0.25 eV lower in r²SCAN+rVV10. So any barriers are those of a metastable adatom. In r²SCAN+rVV10 that structure is the exchange's end."]}, "run_times": ["r²SCAN+rVV10 relaxation of a bulk metal in the DFT code (1 atoms): 8 s on 8 vCPUs (AMD EPYC).", "r²SCAN+rVV10 relaxation of a clean slab (80 atoms): 582 s on 16 vCPUs (AMD EPYC).", "search for sites and paths on the learned potential PET-MAD-S v1.6.0 (81 atoms): 416 s on 8 vCPUs (AMD EPYC).", "r²SCAN+rVV10 single points that steer the search in the DFT code, 16 runs (81 atoms): 98 to 546 s each on 16 vCPUs (AMD EPYC, AMD EPYC 9755, Intel Xeon, Intel Xeon 6975P-C, Intel Xeon Platinum 8488C).", "search for sites and paths on the learned potential PET-OMat-S v1.0.0, corrected to the DFT points so far, 3 runs (81 atoms): 210 to 390 s each on 8 vCPUs (AMD EPYC, Intel Xeon).", "r²SCAN+rVV10 points that settle a minimum, and its search for lower states, in the DFT code, 4 runs (81 atoms): 534 to 1,173 s each on 16 vCPUs (AMD EPYC, Intel Xeon).", "r²SCAN+rVV10 points that settle a saddle, and its search for lower states, in the DFT code, 4 runs (81 atoms): 791 to 980 s each on 16 vCPUs (AMD EPYC, Intel Xeon).", "r²SCAN+rVV10 single point of a clean slab, with the search for lower states, in the DFT code (80 atoms): 479 s on 16 vCPUs (AMD EPYC).", "r²SCAN+rVV10 states of a free atom in the DFT code (1 atoms): 25 s on 8 vCPUs (AMD EPYC).", "r²SCAN+rVV10 single points for the adatom's vibrations in the DFT code, 6 runs (81 atoms): 1,269 to 1,548 s each on 16 vCPUs (AMD EPYC 9755, Intel Xeon 6975P-C, Intel Xeon Platinum 8488C).", "PBEsol relaxation of a bulk metal in the DFT code (1 atoms): 8 s on 8 vCPUs (AMD EPYC).", "PBEsol relaxation of a clean slab, 2 runs (80 atoms): 45 to 281 s each on 16 vCPUs (AMD EPYC).", "PBEsol single point of a clean slab, with the search for lower states, in the DFT code (80 atoms): 314 s on 16 vCPUs (AMD EPYC).", "PBEsol states of a free atom in the DFT code (1 atoms): 10 s on 8 vCPUs (AMD EPYC).", "PBEsol points that settle a minimum, and its search for lower states, in the DFT code, 3 runs (81 atoms): 583 to 1,338 s each on 16 vCPUs (Intel Xeon).", "PBEsol points that settle a saddle, and its search for lower states, in the DFT code, 4 runs (81 atoms): 592 to 1,817 s each on 16 vCPUs (Intel Xeon).", "RPBE relaxation of a bulk metal in the DFT code (1 atoms): 8 s on 8 vCPUs (AMD EPYC).", "RPBE relaxation of a clean slab, 2 runs (80 atoms): 29 to 292 s each on 16 vCPUs (AMD EPYC).", "RPBE single point of a clean slab, with the search for lower states, in the DFT code (80 atoms): 360 s on 16 vCPUs (AMD EPYC).", "RPBE states of a free atom in the DFT code (1 atoms): 9 s on 8 vCPUs (AMD EPYC).", "RPBE points that settle a minimum, and its search for lower states, in the DFT code, 3 runs (81 atoms): 435 to 576 s each on 16 vCPUs (AMD EPYC, Intel Xeon).", "RPBE points that settle a saddle, and its search for lower states, in the DFT code, 4 runs (81 atoms): 561 to 1,768 s each on 16 vCPUs (Intel Xeon)."]}